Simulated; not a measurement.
{"formula": "Cu2HfSe3", "space_group": "C2/m", "property": "point defect", "of": {"defect": "interstitial Cu"}, "method": {"name": "DD-RSH-CAM supercell at one k-point, with the atoms held where r²SCAN left them after a search in PBEsol, and corrected for its size", "program": "VASP 6.6.1, with our DFT code for the band gap and the permittivities, and pydefect 0.10.1 for the correction"}, "notes": ["Charges from +3 to −1 were calculated, in a supercell of 48 atoms whose images lie 10.3 Å apart. There, at one mean-value k-point, away from Γ, VASP relaxed ten defect structures with PBEsol, and then, with r²SCAN, the best at each charge that the defect held. A relaxation stops, often at its first step in the second functional, once it is predicted to gain under 4 meV more in the first or 8 meV in the second, and that gain is counted. One that runs out of steps may have up to 50 meV left. The size correction (after Kumagai and Oba) uses a static permittivity of 10 to 22 by axis.", "Where Cu has a partly filled d or f shell, its levels are less sure, since its structures and spins come from semilocal functionals, and a hybrid too can misplace such a shell.", "Only its likeliest places were calculated, so a lower one may have been missed. Only the nearest neighbours are listed, so longer bonds may be left out.", "A shallow level's depth isn't the hybrid's own, since the model takes its mass and permittivity from the study in r²SCAN.", "The remaining notes are on the crystal's structure and ground state.", "r²SCAN puts Cu's and Ag's filled d levels too high, so such a compound's gap is typically 0.6 to 1.1 eV too narrow, and can close."], "caution": "Some of these results are doubtful; see the notes after them.", "values": {"host_band_gap_eV": 1.46, "stable_charges": [1, 0], "transition_levels": [{"charges": "+1/0", "above_valence_band_eV": 1.41, "below_conduction_band_eV": 0.06, "kind": "shallow donor"}]}, "structure": {"cell": {"a": 19.151, "b": 3.855, "c": 6.842, "beta": 96.83}, "sites": [["Cu", "4i", 0.045, 0, 0.1596], ["Cu", "4i", 0.2906, 0, 0.5587], ["Hf", "4i", 0.3524, 0, 0.9525], ["Se", "4i", 0.0848, 0, 0.8328], ["Se", "4i", 0.2459, 0, 0.2153], ["Se", "4i", 0.4161, 0, 0.6451]], "relaxed_in": "r²SCAN", "starting_structure": "a calculated one, made by putting other elements into a structure from the Materials Project or the Crystallography Open Database and relaxing it with the learned potential PET-OMat"}, "ground_state": {"method": "r²SCAN", "program": "our DFT code", "energy_above_hull_meV_per_atom": 0, "magnetic_order": "none"}, "notes_on_the_results": {"notes": ["VASP then ran DD-RSH-CAM on two of the defect's structures and on the perfect cell, with the atoms held. Those are the states that were stable in r²SCAN or might become so, with any other spin that lay lowest in PBEsol but that neither of the two could hold, and the hybrid hasn't tested any other charge. The valence-band top is the perfect cell's highest level, moved by r²SCAN's step from its k-point to the true top, and the gap of 1.5 eV is DD-RSH-CAM's by our DFT code. These values leave out spin–orbit coupling, which narrows the ground state's gap by 0.04 eV. DD-RSH-CAM's share of exact exchange falls from 100% at short range to 10% at long range, which is the inverse of the crystal's electronic permittivity, and is half way between at 0.4 Å. Where a band edge is made of d levels whose shell isn't full, DD-RSH-CAM's gap can be far too wide: by 1 to 3 eV in the monoxides from MnO to NiO (Liu et al., 2020, J. Phys.: Condens. Matter 32, 015502). In our tests it is 0.7 eV too wide in TiO₂, whose shell is empty, and in LiCoO₂, whose cobalt has no moment, it is 6.5 eV where HSE06 gives 4.2. In our tests DD-RSH-CAM gives Cu₂O its measured gap, but makes those of CuCl, CuBr and CuI 0.5 to 0.8 eV too wide.", "As the Fermi level rises through the gap, the defect's charge goes from +1 to 0. (+1/0) is shallow: no deeper state of its electron was found, and a hydrogen-like model with a calculated band mass of 0.8 free-electron masses binds it by roughly 0.057 eV. No negative state was found to be stable in the gap.", "Counting from the valence-band top, the study from r²SCAN's energies, in HSE06's gap of 1.3 eV, has (+1/0) shallow, about 0.057 eV from the conduction-band bottom by a hydrogen-like model.", "At a charge of +1, it has 6 Se at 2.56 to 3.05 Å and 2 Cu at 2.59 Å.", "In DD-RSH-CAM some of the charge is in a band at a charge of 0, so that state is left out.", "These further numbers aren't settled. A state at a charge of 0 isn't counted, since some of the charge is in a band. If it is counted, then by DD-RSH-CAM's own states, at +1 and 0, (+1/0) lies 0.26 eV inside the conduction band. The energy of so spread an electron depends on the cell. At its one k-point, the perfect crystal's lowest empty level lies 0.66 eV above the conduction-band bottom, and the electron gains up to 0.19 eV by exchange with itself."], "on_the_method": {"known_error": "This sort of defect wasn't checked systematically, but donors' levels deeper than 0.1 eV were 0.4 eV from measured ones on average, and anion vacancies' 0.2 eV."}}, "run_times": {"this_property": ["Our DFT code, r²SCAN DFPT permittivity and Born charges with their ground state (12 atoms, 135 k-points, 600-point k-mesh for the density and further k-points of its own for the field's response): 3.0 min on 16 vCPUs (AMD EPYC).", "Our DFT code, RPA@r²SCAN dielectric matrix at one q-point with its ground state (12 atoms, 4 k-points, 1,046 empty bands, 150 eV screening cutoff): 38 s on 16 vCPUs (Intel Xeon).", "Our DFT code, DD-RSH-CAM single point (12 atoms, 64 k-points): 4.2 min on 16 vCPUs (Intel Xeon).", "Our DFT code, DD-RSH-CAM's screened stand-in single point with band energies (12 atoms, 64 k-points, bands at 3 k-points): 4.2 min on 16 vCPUs (Intel Xeon).", "Our DFT code, r²SCAN single point (12 atoms, 36 k-points): 31 s on 4 vCPUs (Intel Xeon).", "Our DFT code, HSE06 single point with band energies (12 atoms, 64 k-points, bands at 3 k-points): 5.1 min on 16 vCPUs (Intel Xeon).", "Our DFT code, r²SCAN single point with band energies (12 atoms, 100 k-points, bands at 4 k-points): 23 s on 4 vCPUs (Intel Xeon).", "Our DFT code, r²SCAN DFPT Γ-point phonons, permittivity and Born charges with their ground state (12 atoms, 135 k-points, 600-point k-mesh for the density and further k-points of its own for the field's response): 11 min on 16 vCPUs (Intel Xeon).", "pydefect, finite-size charge corrections, 11 runs: 1 to 3 s each on 4 vCPUs, summing to 22 s.", "Its runs, timed or not, include those on the perfect crystal, and the semilocal search for the defect's structures."]}}